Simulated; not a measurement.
{"what": "One He atom of 15 eV hits bare W(100), along the normal, as an ion from a plasma would", "aimed_at": "point 13 of an evenly scattered sequence", "series": "Other records change one of the energy, the projectile, the angle, the aim and the surface.", "method": "Born–Oppenheimer dynamics on r²SCAN forces from plane-wave PAW DFT in VASP, at a cutoff of 400 eV, with the PAW files W_sv_GW and He_GW, one k-point off Γ, Gaussian smearing of 0.2 eV and no dipole correction. Our script moved the atoms by velocity Verlet, with a varying time step. The slab was relaxed in r²SCAN, to forces of 0.04 eV/Å, and starts at rest, with no thermal or zero-point motion. The He arrives as a neutral atom with 15 eV far from the surface, and stands for an ion that has been neutralised on its way in. The atoms at the slab's back are on weak springs, with friction and a mass of at least 16 daltons, so that they take up the shock as a deep solid would. Atoms over 3.6 Å to the side of the first contact have a weaker friction, which takes up what would have spread sideways, unless the projectile has touched them or they're off their sites. Spin-polarised states are tried as atoms come loose, but only for H and for those with two or more unpaired electrons when free, and not always for fast ones, which can be taken out from 1 Å beyond a bond's length. If a trial's state is lower, and the atom or group that gains the moment is loose, that gets the difference back as motion, having been pulled back by too high a state. Otherwise the difference is lost. Whatever comes clear of the slab is taken out of the cell, and its energy is corrected for the rest of its way by calculating it and the slab apart. The run ends 60 fs after the last atom had 1 eV or was on its way out, or at a limit of time or steps. It goes on for up to 510 fs after the hardest collision while a halogen, or a projectile heavier than He, is driven in and most of the energy is potential, since it may then rebound. If a bond has changed, an atom other than H is over 2 Å from its place, or the slab has gained or lost an atom, it's then relaxed with its back held, which is a sudden quench.", "surface": "The slab was cut from the bulk crystal, with 7 atomic layers. The lowest 2 are held at the bulk's places. The cell is narrower than the usual one, in which the electrons converged too slowly. That should matter little, since He of this energy hardly moves W. For this impact it was thickened by 1.6 Å of its crystal. The cell is W₆₄, over 80 Å², and 11.1 Å thick. Here only 8 atoms count as its back, and the rest are free. In r²SCAN its top layer relaxed into the c(2×2) zigzag, with its atoms 0.28 Å to either side of their ideal places.", "known_errors": "This is one trajectory, and no yield or mean. The first collision changes smoothly with the aim and the energy, but what leaves and what damage stays can change wholly with a shift of a few tenths of an Å, as a real surface's vibrations would bring. The surface is undamaged, where one under a plasma is soon disordered. The electrons stay in their ground state, so an ion's neutralisation energy and any heating of the electrons are left out. Along the part of its path that lies no more than 1 Å outside the slab, Lindhard and Scharff's formula puts the projectile's loss to them at 0.7 eV (5% of its energy), which is only a rough guide for so slow an atom. The usual cells' sizes and frictions were tested with the learned potential NEP89 and a ZBL repulsion, on 780 impacts of Ar at 25 to 75 eV on 13 surfaces, against cells of about 800 to 1,500 atoms, which for the amorphous ones were wider but no deeper. The projectile's fate was the same in 97%, and the energy that it kept differed by a mean 0.4% of the impact's. Where either cell lost an atom off its top, both lost as many in about 70%. The counts of broken bonds differed by 28% of their mean. In r²SCAN this method passed our check against measured scattering and trapping of noble gases on Pt and W, which doesn't test damage or sputtering. For Xe of 4 to 14 eV on Pt(111), the 89 of 96 trajectories that left at the measured angles lost a mean 47% of their energy, against 53% measured at 800 K (Rettner, Barker and Bethune, Phys. Rev. Lett. 67, 2183 (1991), read off a later replot). Their mean error was 11% of the loss, and 34% of its larger changes, of which 94% had the right sign. That met the mark that we had set beforehand. Of He atoms of 8, 15 and 25 eV on W(100), in a narrower cell of 64 atoms with the c(2×2) reconstruction, 0 of 32, 4 of 32, 9 of 32 weren't reflected, which a thin slab and a short run overstate, against 1%, 6%, 20% measured (van Gorkum and Kornelsen, Radiat. Eff. 52, 25 (1980)). That met the mark that we had set beforehand.", "depths": "Depths count down from the host's top, which is the highest atom of its own elements in the slab at rest, outside any loose molecule, and are negative above that. Bonds are judged by distance.", "first_atoms_near_the_line_of_flight_in_r²SCAN": [{"atom": "W", "depth_Å": 0.0, "off_the_line_by_Å": 1.41, "bonded_to": "9 W", "its_shortest_bond_Å": 2.49, "Bader_charge_e": -0.11}, {"atom": "W", "depth_Å": 0.0, "off_the_line_by_Å": 1.74, "bonded_to": "9 W", "its_shortest_bond_Å": 2.49, "Bader_charge_e": -0.11}, {"atom": "W", "depth_Å": 1.5, "off_the_line_by_Å": 0.98, "bonded_to": "13 W", "its_shortest_bond_Å": 2.49, "Bader_charge_e": 0.07}, {"atom": "W", "depth_Å": 3.1, "off_the_line_by_Å": 1.46, "bonded_to": "14 W", "its_shortest_bond_Å": 2.71, "Bader_charge_e": 0.02}], "outcome_in_r²SCAN": "The He is reflected, and keeps 13.04 eV (86.9% of its energy). Nothing else leaves within 103 fs. No bond is left broken or new.", "the_trajectory_in_r²SCAN": {"fs": 103, "steps": 85, "the_projectile's_greatest_depth_Å": 0.55, "its_closest_approaches_Å": {"W": 1.17}, "what_came_clear": [{"what": "He", "through": "the top", "clear_after_fs": 39, "kinetic_energy_far_away_eV": 13.04, "degrees_from_the_normal": 12, "turned_by_degrees": 168, "cost_of_the_rest_of_its_way_when_taken_out_eV": -0.01}], "greatest_kinetic_energy_of_one_of_the_slab's_atoms_eV": {"W": {"in_the_trajectory": 1.1, "from_a_head-on_collision_of_two_free_atoms": 1.25}}, "where_the_energy_is_at_the_end_eV": {"the_motion_of_all_that_left": 13.04, "the_motion_of_all_that_stayed": 0.94, "potential_energy": 0.93, "taken_up_by_friction": 0.06, "lost_by_the_total's_error": 0.02}, "some_steps": {"columns": ["fs", "the projectile's depth, Å", "its kinetic energy, eV", "its nearest atom, Å", "the slab's kinetic energy, eV", "the potential energy, eV"], "rows": [[0.5, -3.22, 14.94, "W 3.52", 0.0, 0.05], [2.9, -2.57, 14.81, "W 2.93", 0.0, 0.19], [5.4, -1.92, 14.44, "W 2.38", 0.0, 0.55], [7.8, -1.27, 13.54, "W 1.90", 0.0, 1.46], [10.5, -0.63, 11.01, "W 1.55", 0.01, 3.98], [13.5, 0.0, 8.51, "W 1.53", 0.05, 6.43], [17.5, 0.55, 0.17, "W 1.17", 0.42, 14.5], [18.6, 0.51, 2.06, "W 1.23", 0.76, 12.21], [25.7, -0.56, 8.66, "W 1.54", 1.66, 4.76], [31.4, -1.84, 12.52, "W 2.32", 1.62, 0.92], [34.0, -2.48, 12.88, "W 2.83", 1.52, 0.63], [39.2, -3.75, 13.03, "W 3.97", 1.29, 0.67], [84.8, null, null, null, 0.67, 1.24]]}}, "the_hardest_collision": {"about": "The step with the greatest force on the projectile, before anything had left. Its potential energy counts from the slab at rest and the projectile far away, and is a single point in each method on r²SCAN's structures. ", "fs": 17.5, "depth_Å": 0.55, "nearest_atom": "W", "distance_Å": 1.17, "r²SCAN_force_eV_per_Å": 43.2, "the_projectile's_kinetic_energy_eV": 0.17, "potential_energy_eV": {"r²SCAN": 14.5, "r²SCAN+rVV10": 14.45, "PBEsol": 13.98, "RPBE": 14.98}, "the_methods'_spread": "1.00 eV, which is 7% of the impact's energy"}, "starting_structure": {"about": "36 atoms at and beneath the first contact, relaxed in r²SCAN. All places are in Cartesian Å, with x and y from the aim, and z from the host's top. The line of flight crosses x = y = 0 at z = 2.00.", "cell": [[0.0, 8.942, 0.0], [-8.942, -4.471, 0.0], [0.0, 0.0, 25.1]], "atoms": ["W 1.40 0.17 0.00", "W -0.86 -1.51 0.00", "W -3.07 0.17 0.00", "W -0.86 2.96 0.00", "W 3.61 -1.51 0.00", "W 1.40 -4.30 0.00", "W 3.61 2.96 0.00", "W -3.07 -4.31 0.00", "W -0.85 0.48 -1.50", "W 1.39 -1.83 -1.50", "W 1.39 2.64 -1.50", "W -3.08 -1.83 -1.50", "W 3.62 0.49 -1.50", "W -3.08 2.64 -1.50", "W -0.85 -3.99 -1.50", "W -5.32 0.49 -1.50", "W 1.39 0.43 -3.10", "W -0.84 -1.77 -3.10", "W -0.84 2.70 -3.10", "W -3.08 0.43 -3.10", "W 3.63 -1.77 -3.10", "W 1.40 -4.04 -3.10", "W 3.63 2.70 -3.10", "W -3.08 -4.04 -3.10", "W -0.84 0.45 -4.66", "W 1.40 -1.79 -4.66", "W 1.40 2.68 -4.66", "W -3.07 -1.79 -4.66", "W 3.63 0.45 -4.66", "W -3.07 2.68 -4.66", "W -0.84 -4.02 -4.66", "W -5.31 0.45 -4.66", "W 1.40 0.45 -6.27", "W -0.83 -1.78 -6.27", "W -0.83 2.69 -6.27", "W -3.07 0.45 -6.27"]}, "run_times": ["r²SCAN relaxation in VASP, 3 runs (64 atoms): 2,251 to 3,655 s each on 32 vCPUs (AMD EPYC).", "single points of a free atom or molecule in VASP, in several spin states (r²SCAN) (1 atoms): 33 s on 16 vCPUs (AMD EPYC).", "a leg of a r²SCAN trajectory in VASP (65 atoms): 6,966 s on 32 vCPUs (AMD EPYC).", "single points in VASP (r²SCAN, r²SCAN+rVV10, PBEsol, RPBE), 2 runs (64 to 65 atoms): 959 to 1,292 s each on 32 vCPUs (Intel Xeon).", "single points of a free atom or molecule in VASP, in several spin states (r²SCAN, r²SCAN+rVV10, PBEsol, RPBE) (1 atoms): 79 s on 16 vCPUs (AMD EPYC).", "r²SCAN single point in VASP, with Bader's charges by critic2 (64 atoms): 726 s on 32 vCPUs (Intel Xeon)."]}